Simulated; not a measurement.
{"formula": "Sr2PdZn4Si3", "space_group": "P-4m2", "property": "Bader charges", "method": {"name": "r²SCAN, with Bader's analysis of the density", "program": "our DFT code", "known_error": "In our tests on over 100 crystals, our DFT code's and VASP's mean charges of an element differed by 0.01 e in the median, and by about 0.3 e at most, in perchlorates, where our DFT code's match a calculation with all the electrons."}, "notes": ["Sites are numbered by element in the order of the structure's list, and are given only where an element's atoms differ by 0.05 e or more.", "A Bader charge is not an oxidation state: in a salt it's usually smaller, and in an alloy it also counts how the atoms share the space.", "Our own script averages the atoms' charges, and gives any maximum of the density on a bond between two like atoms of a non-metal or metalloid to those atoms.", "Electrons between the atoms, as in an electride, count as an atom's unless the density has a maximum there."], "structure": {"cell": {"a": 4.264, "c": 10.477}, "sites": [["Sr", "2g", 0, 0.5, 0.2496], ["Pd", "1a", 0, 0, 0], ["Zn", "1c", 0.5, 0.5, 0.5], ["Zn", "1d", 0, 0, 0.5], ["Zn", "2g", 0, 0.5, 0.8696], ["Si", "1b", 0.5, 0.5, 0], ["Si", "2g", 0, 0.5, 0.6336]], "relaxed_in": "r²SCAN", "starting_structure": "a calculated one from the Alexandria database"}, "values": {"mean_charges_e": {"Sr": 1.38, "Pd": -0.68, "Zn": 0.04, "Si": -0.75}, "charges_of_unlike_sites_e": {"Zn1": 0.08, "Zn2": 0.08, "Zn3": 0.01, "Si1": -0.49, "Si2": -0.88}, "mean_basin_volumes_Å3": {"Sr": 18.1, "Pd": 21.6, "Zn": 16.0, "Si": 22.9}}, "ground_state": {"method": "r²SCAN", "program": "our DFT code", "energy_above_hull_meV_per_atom": 70, "magnetic_order": "none"}, "run_times": {"this_property": ["Our DFT code, r²SCAN single point with Bader charges (10 atoms, 486 k-points): 36 s on 4 vCPUs (AMD EPYC)."]}}